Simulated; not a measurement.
{"formula": "YPdGa2", "space_group": "Cmcm", "property": "surface energy and work function", "of": {"face": "(1 1 0)", "termination": "2 Ga, with Pd at 0.69 Å beneath it as cut"}, "method": {"name": "r²SCAN on a slab", "program": "dft", "known_error": "In our r²SCAN tests, work functions were 0.2 eV too low on average and up to 0.7 (37 faces of 16 crystals), and five elements' mean surface energies within 21% of measurement; compounds' are untested."}, "notes": ["The surface stress is rough: in our test on one face of a metal, it went from 0.8 to 1.9 N/m with the mesh and the thickness.", "The cut breaks 22.1 Y–Ga (3.01 to 3.36 Å), 11.0 Pd–Ga (2.66 Å), 5.5 Ga–Ga (2.67 Å) and 5.5 Y–Pd (3.06 Å) bonds per nm², for the two new faces together.", "The slab is bare and stoichiometric. A learned potential (PET-OMat) chose its cut and starting positions, from which r²SCAN relaxed it. A reconstruction may have been missed, and no other thickness was tried."], "values": {"surface_energy_J_per_m2": 1.53, "work_function_eV": 4.52, "tensile_surface_stress_averaged_over_directions_N_per_m": 0.3, "outer_atoms_move_out_from_slab_middle_A": {"Ga": -0.17}}, "structure": {"cell": {"a": 4.409, "b": 10.11, "c": 6.578}, "sites": [["Y", "4c", 0, 0.0888, 0.25], ["Pd", "4c", 0, 0.799, 0.25], ["Ga", "8f", 0, 0.3727, 0.0548]], "relaxed_in": "r²SCAN", "starting_structure": "a calculated one from the Materials Project", "slab": {"atoms": 24, "thickness_A": 12.1, "surface_cell": {"a": 5.51, "b": 6.58, "gamma": 90.0}}}, "ground_state": {"method": "r²SCAN", "program": "dft", "energy_above_hull_meV_per_atom": 0, "magnetic_order": "none"}, "notes_on_the_results": {"notes": ["Another cut of this face gives 1.5 J/m²."]}, "run_times": {"this_property": ["The learned potential PET-OMat, first guess at the structure, which DFT may not use (8 atoms): 12 s on 4 vCPUs (AMD EPYC).", "The learned potential PET-OMat, screening and relaxations of candidate slabs, 3 runs (at most 112 atoms): from 29 s (1 face) to 2.3 min (13 faces) on 16 vCPUs, summing to 3.4 min.", "r²SCAN relaxation in a fixed cell, 5 runs (cell with vacuum): from 20 s (16 atoms, 81 k-points, 5 steps) to 34 s (24 atoms, 42 k-points, 5 steps) on 16 vCPUs (AMD EPYC), summing to 2.4 min.", "r²SCAN single point, 8 runs: from 12 s (8 atoms, 1,521 k-points) to 34 s (24 atoms, 90 k-points, cell with vacuum) on 16 vCPUs (AMD EPYC), summing to 3.1 min.", "Together these used 2.4 vCPU-hours.", "These runs were for 5 cuts of its faces together."]}}